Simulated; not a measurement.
{"formula": "AgGaSeS", "space_group": "I2_12_12_1", "property": "band gap", "method": {"name": "HSE06, without phonons or spin–orbit coupling, but for the values that name the coupling", "program": "dft", "known_error": "In our tests on 80 compounds of Cu or Ag, HSE06 missed the measured gap by 0.35 eV on average, and was usually too narrow."}, "structure": {"cell": {"a": 5.77, "b": 5.988, "c": 10.69}, "sites": [["Ag", "4c", 0, 0.25, 0.1057], ["Ga", "4c", 0, 0.25, 0.6228], ["Se", "4a", 0.2737, 0, 0.25], ["S", "4b", 0.25, 0.5466, 0]], "relaxed_in": "r²SCAN", "starting_structure": "a calculated one from the Open Quantum Materials Database"}, "values": {"band_gap_eV": 1.87, "gap_type": "direct", "valence_top_at": "Γ", "conduction_bottom_at": "Γ", "least_direct_gap_eV": 1.87, "band_gap_with_spin_orbit_eV": 1.85}, "measured": ["Measured on AgGaSSe (alloy, I-42d): band gap 2.33 eV (nanostructure, UV-vis absorption edge extrapolation)."], "ground_state": {"method": "r²SCAN", "program": "dft", "energy_above_hull_meV_per_atom": 4, "band_gap_eV": 1.25, "magnetic_order": "none"}, "notes_on_the_results": {"notes": ["The gap with spin–orbit coupling is HSE06's, less the 0.02 eV that the coupling takes from the gap in r²SCAN on this structure."]}, "run_times": {"this_property": ["HSE06 single point with band energies (8 atoms, 75 k-points, bands at 3 k-points): 66 s on 16 vCPUs (AMD EPYC).", "r²SCAN+SOC single point with band energies (8 atoms, 72 k-points, with a search for the band edges): 82 s on 16 vCPUs (AMD EPYC).", "Together these used 39 vCPU-minutes.", "Of these, the runs added for a study of the band edges with spin–orbit coupling used 22 vCPU-minutes."]}}